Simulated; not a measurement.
{"capacitor": "A film of wurtzite ZnO (0001), 8 cation planes thick, at the polar bulk's lattice, between Nb-ended NbN(111) electrodes", "model": "It's a periodic stack at 0 K, which starts as one domain with abrupt, coherent interfaces, though the search may move their outermost anions. One slab of the electrode joins the film's top to the next image's bottom, which shorts the capacitor. The cell's area is 9.0 Å², each plane has 1 of the film's cations, and the electrodes are strained onto it. Unless a change is named, the film starts stoichiometric, in whole bilayers. Polarisation is counted from the flat, layered form's, so it points to the metal-polar face.", "method": "Plane-wave PAW DFT in VASP 6.6.1 at 520 eV, with 14 irreducible k-points, Gaussian smearing of 0.15 eV and no spin. For each face the learned potential PET-MAD proposed structures, from a basin-hopping search of the registry and the outermost atoms' places, at one orientation of the electrode. Where it found several low ones, they were ranked by three DFT steps each, in a film of 6 cation planes whose middle was held as in the bulk. The whole stack's atoms and its third cell vector were then relaxed in r²SCAN+rVV10, with PET-MAD proposing the steps. Every other method is a single point on that structure. A barrier is the distance from the Fermi level to the film's band edge, extrapolated to its outermost cations along the straight line of the electrostatic potential at its middle's atoms, whose slope is the field. In a polar (001) fluorite that line is fitted with a tail from each face, which falls to 31% a plane, so its field is the one that the middle would have without the faces' distortions. r²SCAN+rVV10's edges are those of a crystal that repeats the film's middle, on a Γ-centred mesh and without spin–orbit coupling. Each other method's edges are those, moved by its difference from r²SCAN+rVV10 in the bulk. r²SCAN+rVV10, PBEsol, LDA and RPBE, whose gaps are too small, are each self-consistent in the whole stack. The values with HSE06's edges keep r²SCAN+rVV10's potential and Fermi level in the stack. The polarisation is the Berry phase of the crystal that repeats the middle, and the displacement field adds the electrons' response to the film's field, by PBEsol's optical permittivity. A layer's offset is null where it lacks a fifth or more of the bulk's anions. A contact is a pair within 1.2 times the sum of its covalent radii, and isn't a bond where anions lie between two metals.", "known_errors": "These ideal interfaces miss our marks against measured ones, which are rough, oxidised and full of defects. Our 52 barriers with HSE06's edges are a mean of 0.6 eV (28%) off, counting three that we couldn't calculate as wholly wrong, and their changes between electrodes 0.47 eV (94%), with 71% of signs right. In GaN the Fermi level always came out too near the valence band, by up to 1.2 eV. In our own tests, HSE06 in the whole stack differed from its edges alone by a mean of 0.15 eV, and by up to 0.7 (25%). An electrode twice as thick moved two stacks' barriers by up to 0.07 eV (3%), and Quantum ESPRESSO matched VASP's PBEsol barriers to a mean of 0.01 eV (under 1%). The barriers' changes on switching also miss our mark. Eight are a mean of 0.7 eV (130%) from measured ones, which is worse than guessing no change. SrRuO₃'s screening length on BaTiO₃ is 2.1 and 3.4 times two measured ones. An electrode twice as thick moved two stacks' changes by 0.05 eV (14 and 10%). Faces of nearly the same energy can have very different barriers, and the search can miss a lower one. Between HfO₂, Hf₀.₅Zr₀.₅O₂ and ZrO₂ on one electrode, beyond the usual shift between those films, 30% of the barriers differed by over 0.25 eV (14% of their mean), and the worst by 2.5 eV, which can reverse the change on switching. So such a difference may come from the face that was found, and not from the film or electrode.", "numerical_checks": "The relaxation took 5 DFT points, and left a largest force of 0.026 eV/Å. A single point with spin ended with no moment over 0.05 µB. A finer k-mesh moves PBEsol's barriers by up to 0.092 eV (13.0% of its gap), and the voltage across the film from 0.700 to 0.772 V (by 10%).", "doubts": ["Some of these results are doubtful; see the notes after them."], "the_film's_bulk": {"lattice": "stress-free", "atoms_in_its_cell": 4, "that_cell's_r²SCAN+rVV10_edges_A": [3.227, 3.227, 5.199], "angles_deg": [90.0, 90.0, 120.0], "gaps_eV": {"r²SCAN+rVV10": 1.19, "PBEsol": 0.71, "LDA": 0.76, "RPBE": 0.91, "HSE06": 2.55}, "the_polar_phase's_r²SCAN+rVV10_polarisation_across_the_film_uC_per_cm2": 85.2, "its_PBEsol_optical_permittivity": 4.97}, "the_electrodes": {"crystal": "rock-salt NbN", "face": "Nb-ended NbN(111)", "r²SCAN+rVV10_bulk_a_b_c_A": [4.403, 4.403, 4.403], "principal_strains_to_fit_the_film_percent": [3.7, 3.7], "atomic_planes": 7, "atoms_in_its_first_plane": {"Nb": 1}}, "on_switching": {"about": "The downward state is the upward one inverted. Each polarity has its own lowest interfaces, so these include any change in their bonding or registry, which a real electrode may not follow. The effective screening length is ε₀ times the barrier's change over the displacement field's, and is negative where that bonding outweighs the imperfect screening.", "either_electrode": {"electron_barrier_with_the_polarisation_pointing_away_less_towards_it_eV": {"r²SCAN+rVV10": -1.0, "PBEsol": -0.7, "LDA": -0.72, "RPBE": -0.82, "the_methods_agree_in_sign": "yes", "PBEsol_on_a_finer_k-mesh": -0.77}, "r²SCAN+rVV10_effective_screening_length_A": -0.049}}, "polarised_upwards": {"outcome": "It stays polar, with 103% of the bulk's polarisation across its middle.", "between_the_outermost_cation_planes_A": 17.67, "upward_field_in_the_film_MV_per_cm": {"r²SCAN+rVV10": 5.7, "PBEsol": 4.0, "LDA": 4.1, "RPBE": 4.6}, "r²SCAN+rVV10_in_the_middle": {"upward_polarisation_of_its_structure_at_no_field_uC_per_cm2": 88.0, "upward_displacement_field_uC_per_cm2": 90.5, "strain_across_the_film_percent": 0.3}, "r²SCAN+rVV10_cation_planes_from_the_bottom": {"height_A": [0.0, 2.62, 5.23, 7.83, 10.43, 13.04, 15.75, 17.67], "cations'_offset_above_their_layer's_anions_A": [0.66, 0.67, 0.66, 0.65, 0.64, 0.64, 0.75, -1.99], "that_offset_in_the_bulk_A": [0.63, 0.63, 0.63, 0.63, 0.63, 0.63, 0.63, 0.63], "states_at_the_Fermi_level_per_eV_and_cation": [0.019, 0.0062, 0.0036, 0.0019, 0.0013, 0.0079, 0.051, 0.17], "cations'_mean_Bader_charge_e": [1.24, 1.25, 1.26, 1.26, 1.26, 1.27, 0.9, 0.32]}, "r²SCAN+rVV10_interfaces": {"bottom": {"outermost_cations_to_the_electrode's_first_plane_A": 2.76, "that_plane's_buckling_A": 0.0, "outermost_non-metals'_heights_beyond_those_cations_A": {"O": [0.66]}, "contacts_from_the_film_to_the_electrode": [{"pair": "O–Nb", "per_nm2": 11.1, "shortest_and_mean_A": [2.1, 2.1]}, {"pair": "Zn–Nb", "per_nm2": 33.3, "shortest_and_mean_A": [3.33, 3.33]}], "Bader_charge_of_the_electrode's_nearer_half_e_per_nm2": 4.72, "outermost_non-metals'_mean_Bader_charges_e": {"O": -1.3}, "search": "PET-MAD relaxed 192 structures, and DFT tried 2. In J/m² over the chosen one they had 0.00, 0.14 in r²SCAN+rVV10, roughly, and 0.00, 0.29 on PET-MAD."}, "top": {"outermost_cations_to_the_electrode's_first_plane_A": 3.14, "that_plane's_buckling_A": 0.0, "outermost_non-metals'_heights_beyond_those_cations_A": {"O": [1.99]}, "contacts_from_the_film_to_the_electrode": [{"pair": "O–Nb", "per_nm2": 33.3, "shortest_and_mean_A": [2.18, 2.19]}], "the_film_is_reconstructed_here": "Its outermost cations lie up to 1.9 Å from the bulk's sites.", "this_face_has_reacted": "The electrode took 1 of the film's O in each cell, against 1 of its cations in a plane.", "Bader_charge_of_the_electrode's_nearer_half_e_per_nm2": 11.13, "outermost_non-metals'_mean_Bader_charges_e": {"O": -1.33}, "search": "PET-MAD relaxed 192 structures, and DFT tried 2. In J/m² over the chosen one they had 0.14, 0.00 in r²SCAN+rVV10, roughly, and -0.03, 0.00 on PET-MAD."}}, "r²SCAN+rVV10_structure": {"formula": "Zn8O8Nb4N3", "cell_A": [[3.227, 0.0, 0.0], [-1.614, 2.795, 0.0], [0.012, -1.853, 30.665]], "atoms_x_y_z_A": "Nb 0.01 0.02 -5.01; N 1.62 0.95 -3.78; Nb 0.00 1.87 -2.76; O 0.00 1.87 -0.66; Zn 3.22 0.01 0.00; O 0.00 0.00 1.95; Zn 1.61 0.94 2.62; O 1.60 0.92 4.57; Zn 1.60 2.78 5.23; O 1.60 2.78 7.18; Zn 1.60 0.92 7.83; O 1.60 0.92 9.79; Zn 1.60 2.79 10.43; O 1.61 2.79 12.39; Zn 1.61 0.93 13.04; O 1.62 0.93 14.99; Zn -1.61 2.79 15.75; Zn 0.05 1.85 17.67; O 0.01 1.88 19.67; Nb 0.00 0.01 20.82; N 1.63 0.95 21.92; Nb 0.04 1.89 23.02; N 0.02 0.02 24.39"}}, "notes_on_the_results": {"doubts": ["In this stack, the top face reacted in the search and isn't abrupt, as the electrode took 1 of the film's O in each cell, against 1 of its cations in a plane.", "In this stack, in r²SCAN+rVV10 a band edge at a face is past the Fermi level, so carriers have spilled into the film. "]}, "run_times": ["r²SCAN+rVV10 relaxation of the film's bulk crystal in VASP (4 atoms): 208 s on 32 vCPUs (AMD EPYC).", "r²SCAN+rVV10, PBEsol, LDA, RPBE, TASK band edges of the film's bulk crystal in VASP (4 atoms): 60 s on 32 vCPUs (AMD EPYC).", "HSE06 band edges of the film's bulk crystal in VASP (4 atoms): 144 s on 32 vCPUs (AMD EPYC).", "r²SCAN+rVV10 Berry phases and PBEsol optical permittivity of the film's bulk crystal in VASP (4 atoms): 251 s on 32 vCPUs (AMD EPYC).", "r²SCAN+rVV10 relaxation of an electrode's bulk crystal in VASP (8 atoms): 891 s on 16 vCPUs (AMD EPYC).", "search for an interface's structure with the learned potential PET-MAD, 2 runs (15 atoms): 87 to 88 s each on 32 vCPUs (AMD EPYC).", "first relaxation of a capacitor with the learned potential PET-MAD, 4 runs (19 to 23 atoms): 14 to 15 s each on 8 vCPUs (AMD EPYC, Intel Xeon).", "r²SCAN+rVV10 relaxation of a capacitor in VASP, with steps from PET-MAD, 4 runs (19 to 23 atoms): 537 to 981 s each on 32 vCPUs (AMD EPYC, Intel Xeon).", "r²SCAN+rVV10 single point of a capacitor in VASP, with Bader charges by critic2 (23 atoms): 218 s on 32 vCPUs (Intel Xeon).", "PBEsol, LDA, RPBE single points of a capacitor in VASP (23 atoms): 189 s on 32 vCPUs (AMD EPYC).", "PBEsol single point of a capacitor in VASP (23 atoms): 122 s on 32 vCPUs (AMD EPYC).", "r²SCAN+rVV10 single point of a capacitor with spin in VASP (23 atoms): 347 s on 32 vCPUs (Intel Xeon).", "r²SCAN+rVV10 band edges and Berry phase of a crystal that repeats the film's middle in VASP (4 atoms): 42 s on 32 vCPUs (AMD EPYC)."]}